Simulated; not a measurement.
{"formula": "Cu12GeSi3", "space_group": "P4/mmm", "property": "Bader charges", "method": {"name": "r²SCAN, with Bader's analysis of the density", "program": "our DFT code", "known_error": "In our tests on over 100 crystals, our DFT code's and VASP's mean charges of an element differed by 0.01 e in the median, and by about 0.3 e at most, in perchlorates, where our DFT code's match a calculation with all the electrons."}, "notes": ["A Bader charge is not an oxidation state: in a salt it's usually smaller, and in an alloy it also counts how the atoms share the space.", "Our own script averages the atoms' charges, and gives any maximum of the density on a bond between two like atoms of a non-metal or metalloid to those atoms.", "Electrons between the atoms, as in an electride, count as an atom's unless the density has a maximum there."], "values": {"mean_charges_e": {"Cu": 0.01, "Ge": -0.12, "Si": 0.02}, "mean_basin_volumes_Å3": {"Cu": 11.2, "Ge": 14.8, "Si": 13.4}}, "structure": {"cell": {"a": 3.615, "c": 14.474}, "sites": [["Cu", "1a", 0, 0, 0], ["Cu", "1b", 0, 0, 0.5], ["Cu", "2g", 0, 0, 0.2535], ["Cu", "4i", 0, 0.5, 0.1306], ["Cu", "4i", 0, 0.5, 0.3766], ["Ge", "1c", 0.5, 0.5, 0], ["Si", "1d", 0.5, 0.5, 0.5], ["Si", "2h", 0.5, 0.5, 0.2528]], "relaxed_in": "r²SCAN", "starting_structure": "a calculated one from the Alexandria database"}, "ground_state": {"method": "r²SCAN", "program": "our DFT code", "energy_above_hull_meV_per_atom": 54, "magnetic_order": "none"}, "run_times": {"this_property": ["Our DFT code, r²SCAN single point with Bader charges (16 atoms, 1,176 k-points): 34 s on 16 vCPUs (Intel Xeon)."]}}